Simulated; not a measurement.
{"formula": "ScPt2In", "space_group": "Cmcm", "property": "orbital make-up of the electronic states", "method": {"name": "r²SCAN, with Löwdin's projections of the states", "program": "our DFT code", "known_error": "In our tests on 61 crystals, our DFT code and VASP agreed within 0.05 eV on a centre and 1 point on a share nine times in ten, but another choice of orbitals often changes a share by 10 to 60% of itself, and typically moves a centre by 0.1 eV, or by 0.3 for an early metal's d and 0.7 for a metal's p."}, "notes": ["Our DFT code projects the states on free atoms' orbitals, made orthogonal by Löwdin's method, and our own script averages over energy, so counts and shares are approximate.", "A shell's centre is the mean energy of the middle 80% of its filled states, over all its element's atoms, and its marks are the means around their 10% and 90% points. Its count includes its share of the bonds, so a formally empty shell has one too.", "Energies are from the Fermi level, and states are counted down to −12 eV, or −17 for Sc 3d, In 5s and In 5p. A shell may have gaps between its marks, so its centre is a mean and needn't be a level. Weight in a distant band can pull a mark far out, and the centre too.", "Densities of states are of both spins, and are converged to about 5%, except beside narrow peaks and in dips. Those at the Fermi level are averaged over about 0.1 eV, so beside a steep edge they take in its tail.", "The rest of the states lies in shells that aren't named, such as most elements' outer s, or in no orbital, as between the atoms. Most metals' empty p shells aren't projected on, so their neighbours' counts and shares take in part of that weight.", "The d shell of Sc is wide enough to take in part of the neighbours' states, so its weight in the filled states and at the Fermi level can be too high.", "These states are calculated without spin–orbit coupling, which would split In 5p and Pt 5d."], "caution": "The crystal's structure or ground state is in some doubt; see the notes after the results.", "values": {"filled_shells": {"Sc 3d": {"electrons_per_atom": 1.7, "centre_eV": -2.87, "lower_mark_eV": -5.1, "upper_mark_eV": -0.4}, "Pt 5d": {"electrons_per_atom": 9.1, "centre_eV": -3.31, "lower_mark_eV": -4.8, "upper_mark_eV": -1.7}, "In 5s": {"electrons_per_atom": 1.2, "centre_eV": -5.78, "lower_mark_eV": -8.5, "upper_mark_eV": -1.1}, "In 5p": {"electrons_per_atom": 2.1, "centre_eV": -3.55, "lower_mark_eV": -7.0, "upper_mark_eV": -0.5}}, "states_at_the_fermi_level_per_eV_per_atom": 0.43, "mean_states_per_eV_per_atom_in_ranges_from_the_fermi_level": {"−1.5 to 0 eV": 0.47, "−0.3 to 0 eV": 0.42, "0 to 0.3 eV": 0.48, "0 to 1.5 eV": 0.42}, "shares_at_the_fermi_level_percent": {"Sc 3d": 29, "In 5p": 26, "Pt 5d": 22, "In 5s": 5, "the rest": 18}, "states_at_the_fermi_level_per_eV_per_atom_of_its_element": {"Sc 3d": 0.51, "Pt 5d": 0.19, "In 5s": 0.094, "In 5p": 0.45}}, "structure": {"cell": {"a": 3.358, "b": 12.62, "c": 7.02}, "sites": [["Sc", "4c", 0, 0.0255, 0.25], ["Pt", "8f", 0, 0.3909, 0.0455], ["In", "4c", 0, 0.7528, 0.25]], "relaxed_in": "r²SCAN", "starting_structure": "a calculated one from the Alexandria database"}, "ground_state": {"method": "r²SCAN", "program": "our DFT code", "energy_above_hull_meV_per_atom": 33, "magnetic_order": "none"}, "notes_on_the_results": {"notes": ["Within 1.5 eV of the Fermi level the density of states, per eV and atom and averaged over about 0.1 eV, is highest (0.62) at the lower end of that range. Within 1.5 eV of the Fermi level it is lowest (0.31) at the upper end of that range.", "The remaining notes are on the crystal's structure and ground state.", "The crystal lies 33 meV per atom above another structure of this formula, one from our own calculations in space group Pmma.", "Another structure of this formula, one from the Materials Project in space group Fm-3m, lies 22 meV per atom below the crystal."]}, "run_times": {"this_property": ["Our DFT code, r²SCAN single point with density of states (8 atoms, 605 k-points, 4,000-point k-mesh for the density of states): 60 s on 16 vCPUs (Intel Xeon)."]}}